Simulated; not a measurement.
{"material": "RhSi on BeTe(001)", "family": "semiconductors under one contact", "design": {"semiconductor": "BeTe", "face": "(001)", "contact": "RhSi"}, "name": "RhSi on BeTe(001)", "semiconductor": "BeTe", "semiconductor_face": "(001)", "contact": "RhSi", "contact_structure": "FeSi type", "contact_space_group": "P2_13", "spin": "none, so any magnetic order is left out", "terminating_element": null, "segregated_element": null, "method": "Periodic cells of alternating semiconductor and contact, each with two interfaces and its own orientation of the contact, which takes the strain. The learned potential PET-MAD chose each cell's endings and arrangement. Our DFT code then relaxed all but the semiconductor's middle in r²SCAN (PAW, 480 eV). A barrier joins r²SCAN's Fermi level to the bulk's HSE06 band edges through the electrostatic potential in that middle, with spin–orbit coupling in the valence edge. It and the interface energy are means of the cell's two interfaces. The interface energy is against the bulk semiconductor and the strained contact, whose strain energy is the learned potential's, at the chemical potentials given, and against the pure element for any added atoms. A relaxation has settled once its forces are under 0.12 eV/Å and the next step promises under 0.03 eV, or once they are under 0.35 eV/Å and two steps have gained under 0.03 eV.", "check_against_measurements": {"summary": "The calculated electron barriers were compared with 84 published values, for cleanly laid metals and a few silicides on 16 semiconductors, and their difference between two semiconductors under one contact was 0.42 eV off (root mean square), or 0.38 eV without two partly finished cases. Diamond, SiC, GaN and ZnO were then set aside, as their barriers had been 0.6 to 1.2 eV off in separate checks of changing the contact, and on the other eleven it was 0.30 eV off, against 0.58 eV for predicting none, with barriers that were 0.16 eV too low on average, and nearly 0.4 eV on ZnS, ZnTe and CdTe. The difference between two contacts on one III–V crystal was worse than predicting none, and so was that between two nitrides or other such compounds on Si or Ge. On Ge, counting a later comparison, six of the seven contacts that were calculated under 0.35 eV measure 0.49 to 0.60. The ordered alloys, InAs, GaSb, AlSb, AlP, BP, BAs, BeTe, CdSe, the polar faces of CdS, compound contacts on any of these but Si and Ge, hole barriers, interface energies and the effect of changing the face are unchecked.", "properties": {"electron barrier": {"bar": "missed, with an error in a change of 0.42 eV, against a bar of 0.40 and 1.50 for predicting no change, once two partly finished cases are counted", "least_change_taken_as_resolved": "0.45 eV"}}, "failed": {"a barrier's change between two contacts on one III–V crystal": "an error in a change of 0.22 eV, against a bar of 0.40 and 0.17 for predicting no change", "a barrier's change between two nitrides or other such compounds on Si or Ge": "an error in a change of 0.36 eV, against a bar of 0.40 and 0.26 for predicting no change"}}, "notes": ["every interface is clean and at 0 K; the search lets the outer 3 to 4 Å of each crystal mix, which for a reactive metal can take up most or all of the contact, as that may be only 11 Å thick", "the search is short and can miss the lowest arrangement, and the barriers have no image lowering or band bending", "the k-mesh is shifted to leave out the zone's centre, so states at a band's very edge aren't sampled; a negative barrier means that the Fermi level lies in the band, and its size is rough", "VASP supplied the band edges' small steps from the k-mesh to the true extrema, and the spin–orbit shift"], "caution": "Some of these results are doubtful; see the notes after them.", "electron_barrier_eV": 2.17, "hole_barrier_eV": 0.24, "hse06_band_gap_eV": 2.41, "interface_energy_J_per_m2": 1.54, "values_are": "means over the cells", "cells_without_a_result": 0, "barrier_standard_error_eV": 0.2, "barrier_standard_error_is": "from the difference between a cell's two interfaces", "chemical_potentials_against_the_elements_eV": {"Be": -0.47, "Te": -0.47, "Rh": -0.81, "Si": -0.81}, "cells": [{"contact_face": "(110)", "contact_strains_percent": [4.7, -1.3], "area_angstrom2": 96.1, "formula": "Be48Rh55Si48Te48", "electron_barrier_eV": 1.98, "hole_barrier_eV": 0.42, "interface_energy_J_per_m2": 1.5, "rough_electron_barriers_at_the_semiconductors_upper_and_lower_faces_from_the_field_in_its_middle_eV": [2.16, 1.81], "k_mesh": [4, 2, 1], "largest_force_eV_per_angstrom": 0.078, "relaxation_settled": true, "thickest_mixed_layer_angstrom": 0.2, "contact_atoms": 103, "contact_atoms_over_3.6_angstrom_from_the_semiconductors": 68, "structure_from_the_learned_potential": {"lattice_angstrom": [[8.005, 0.0, 0.0], [0.0, 12.007, 0.0], [0.857, 2.264, 37.411]], "species": ["Rh", "Rh", "Rh", "Rh", "Rh", "Rh", "Si", "Si", "Si", "Si", "Si", "Si", "Si", "Si", "Si", "Rh", "Rh", "Rh", "Si", "Si", "Si", "Rh", "Rh", "Rh", "Rh", "Rh", "Rh", "Be", "Be", "Be", "Be", "Be", "Te", "Te", "Te", "Te", "Te", "Te", "Be", "Be", "Be", "Be", "Be", "Be", "Te", "Te", "Te", "Te", "Te", "Te", "Be", "Be", "Be", "Be", "Be", "Be", "Te", "Te", "Te", "Te", "Te", "Te", "Be", "Be", "Be", "Be", "Be", "Be", "Te", "Te", "Te", "Te", "Te", "Te", "Be", "Be", "Be", "Be", "Be", "Be", "Te", "Te", "Te", "Te", "Te", "Te", "Be", "Be", "Be", "Be", "Be", "Be", "Te", "Te", "Te", "Te", "Te", "Te", "Be", "Be", "Be", "Be", "Be", "Be", "Te", "Te", "Te", "Te", "Te", "Te", "Be", "Be", "Be", "Be", "Be", "Te", "Te", "Te", "Te", "Te", "Te", "Be", "Rh", "Be", "Rh", "Rh", "Rh", "Rh", "Rh", "Rh", "Rh", "Si", "Si", "Rh", "Rh", "Si", "Si", "Si", "Si", "Si", "Si", "Si", "Si", "Si", "Si", "Rh", "Rh", "Rh", "Rh", "Rh", "Rh", "Rh", "Rh", "Rh", "Rh", "Rh", "Rh", "Si", "Si", "Si", "Si", "Si", "Si", "Si", "Si", "Si", "Si", "Si", "Si", "Rh", "Rh", "Rh", "Rh", "Rh", "Rh", "Rh", "Rh", "Rh", "Rh", "Rh", "Rh", "Si", "Si", "Si", "Si", "Si", "Si", "Si", "Si", "Si", "Si", "Si", "Si", "Rh", "Rh", "Rh", "Rh", "Rh", "Rh"], "cartesian_positions_angstrom": [[4.74, 6.659, -14.183], [7.421, 10.642, -14.189], [2.076, 2.631, -14.146], [4.743, 1.984, -13.44], [7.393, 5.996, -13.377], [2.087, 10.102, -13.393], [6.665, 8.388, -13.331], [3.98, 4.389, -13.316], [1.325, 0.412, -13.337], [3.983, 11.552, -12.807], [6.632, 3.45, -12.705], [1.234, 7.397, -12.646], [4.126, 8.454, -12.174], [6.873, 0.504, -12.101], [1.407, 4.58, -12.1], [3.277, 6.174, -11.812], [5.948, 10.183, -11.818], [0.623, 2.204, -11.747], [3.041, 2.043, -11.72], [5.653, 6.038, -11.628], [0.33, 10.071, -11.642], [4.773, 3.642, -11.166], [7.323, 7.686, -11.106], [2.054, 11.71, -11.104], [2.141, 8.738, -10.945], [4.891, 0.674, -10.927], [7.462, 4.716, -10.852], [3.843, 10.363, -10.773], [6.623, 2.315, -10.413], [1.526, 6.216, -10.191], [1.49, 2.051, -9.712], [6.136, 9.87, -9.671], [1.978, 4.121, -8.554], [6.061, 3.897, -8.574], [5.889, 11.958, -8.488], [6.158, 7.833, -8.508], [2.039, 7.949, -8.451], [1.917, 12.066, -8.438], [4.071, 7.947, -7.151], [3.987, 4.016, -7.131], [0.045, 4.021, -7.072], [7.933, 0.019, -7.084], [0.042, 8.029, -7.051], [3.936, -0.004, -7.049], [3.996, 2.02, -5.677], [4.028, 5.986, -5.677], [4.003, 9.967, -5.684], [-0.01, 2.015, -5.662], [0.009, 6.007, -5.644], [-0.012, 10.03, -5.654], [6.004, 10.006, -4.245], [6.004, 2.001, -4.245], [6.004, 6.004, -4.245], [2.001, 10.006, -4.245], [2.001, 2.001, -4.245], [2.001, 6.004, -4.245], [6.004, 12.007, -2.83], [6.004, 4.002, -2.83], [6.004, 8.005, -2.83], [2.001, 12.007, -2.83], [2.001, 4.002, -2.83], [2.001, 8.005, -2.83], [0.0, 8.005, -1.415], [0.0, 0.0, -1.415], [0.0, 4.002, -1.415], [4.002, 8.005, -1.415], [4.002, 0.0, -1.415], [4.002, 4.002, -1.415], [0.0, 10.006, 0.0], [0.0, 2.001, 0.0], [0.0, 6.004, 0.0], [4.002, 10.006, 0.0], [4.002, 2.001, 0.0], [4.002, 6.004, 0.0], [2.001, 6.004, 1.415], [2.001, 10.006, 1.415], [2.001, 2.001, 1.415], [6.004, 6.004, 1.415], [6.004, 10.006, 1.415], [6.004, 2.001, 1.415], [2.001, 8.005, 2.83], [2.001, 12.007, 2.83], [2.001, 4.002, 2.83], [6.004, 8.005, 2.83], [6.004, 12.007, 2.83], [6.004, 4.002, 2.83], [4.002, 4.002, 4.245], [4.002, 8.005, 4.245], [4.002, 0.0, 4.245], [8.005, 4.002, 4.245], [8.005, 8.005, 4.245], [8.005, 0.0, 4.245], [4.006, 5.98, 5.668], [3.956, 10.003, 5.63], [4.027, 2.02, 5.647], [0.001, 5.993, 5.676], [-0.02, 9.999, 5.658], [8.031, 2.017, 5.656], [5.937, 10.044, 7.04], [2.042, 1.989, 7.082], [6.027, 1.961, 7.081], [2.01, 5.975, 7.1], [1.983, 10.086, 7.106], [6.003, 5.973, 7.108], [6.101, -0.023, 8.427], [1.914, 7.986, 8.47], [5.815, 7.997, 8.462], [1.978, 0.072, 8.506], [6.118, 3.975, 8.58], [2.099, 3.987, 8.591], [4.068, -0.011, 9.661], [7.83, 7.997, 9.763], [3.826, 7.988, 9.997], [4.13, 4.01, 10.026], [0.141, 3.932, 10.082], [0.017, 10.156, 10.892], [3.834, 10.107, 11.224], [7.789, 6.076, 11.282], [4.559, 1.917, 11.284], [3.814, 6.012, 11.492], [0.647, 2.012, 11.721], [6.014, 10.392, 12.045], [6.725, 0.414, 12.807], [6.635, 8.31, 13.063], [5.815, 6.124, 13.161], [2.881, 1.887, 13.296], [0.282, 9.917, 13.461], [2.938, 10.79, 13.671], [5.631, 3.009, 13.652], [0.387, 6.92, 13.722], [3.131, 6.284, 14.114], [4.753, 0.568, 14.126], [2.155, 8.58, 14.196], [5.656, 10.141, 14.247], [0.372, 2.607, 14.197], [7.464, 4.719, 14.213], [2.384, 3.88, 14.466], [4.91, 7.814, 14.65], [7.494, 11.695, 14.836], [4.873, 4.739, 15.064], [2.112, 0.606, 15.116], [7.545, 8.662, 15.294], [3.85, 10.377, 15.829], [6.552, 2.486, 15.786], [1.266, 6.346, 15.82], [4.131, 2.292, 15.843], [6.756, 6.38, 15.89], [1.429, 10.333, 15.955], [5.619, 11.879, 16.599], [2.975, 7.877, 16.586], [0.298, 3.954, 16.671], [0.258, 0.982, 16.679], [2.959, 4.896, 16.658], [5.606, 8.932, 16.807], [2.924, 0.262, 17.453], [5.601, 4.285, 17.414], [0.291, 8.225, 17.533], [2.192, 2.66, 17.401], [4.846, 6.643, 17.464], [7.502, 10.644, 17.496], [4.816, 1.682, 18.037], [7.489, 5.728, 18.092], [2.158, 9.662, 18.12], [7.468, 2.689, 18.482], [2.134, 6.711, 18.516], [4.769, 10.684, 18.488], [1.215, 0.416, 19.104], [3.89, 4.376, 19.079], [6.521, 8.394, 19.15], [6.872, 0.366, 19.128], [1.543, 4.411, 19.12], [4.132, 8.352, 19.16], [5.623, 5.89, 19.861], [0.271, 9.888, 19.91], [2.949, 1.897, 19.846], [5.586, 2.896, 19.96], [0.247, 6.917, 20.064], [2.9, 10.918, 20.023], [0.268, 2.353, 20.715], [2.937, 6.284, 20.752], [5.585, 10.326, 20.711], [7.527, 4.662, 20.781], [2.178, 8.644, 20.82], [4.852, 0.648, 20.752], [2.167, 3.705, 21.345], [4.812, 7.665, 21.383], [7.484, 11.676, 21.367], [4.807, 4.688, 21.77], [7.493, 8.671, 21.816], [2.16, 0.68, 21.78], [6.561, 2.383, 22.438], [1.199, 6.372, 22.474], [3.881, 10.414, 22.456], [4.169, 2.361, 22.353], [6.809, 6.336, 22.436], [1.517, 10.354, 22.469], [2.94, 7.875, 23.145], [5.623, 11.911, 23.115], [0.292, 3.892, 23.158]]}, "structure_relaxed_in_r2scan": {"lattice_angstrom": [[8.005, 0.0, 0.0], [0.0, 12.007, 0.0], [0.907, 2.204, 37.318]], "species": ["Rh", "Rh", "Rh", "Rh", "Rh", "Rh", "Si", "Si", "Si", "Si", "Si", "Si", "Si", "Si", "Si", "Rh", "Rh", "Rh", "Si", "Si", "Si", "Rh", "Rh", "Rh", "Rh", "Rh", "Rh", "Be", "Be", "Be", "Be", "Be", "Te", "Te", "Te", "Te", "Te", "Te", "Be", "Be", "Be", "Be", "Be", "Be", "Te", "Te", "Te", "Te", "Te", "Te", "Be", "Be", "Be", "Be", "Be", "Be", "Te", "Te", "Te", "Te", "Te", "Te", "Be", "Be", "Be", "Be", "Be", "Be", "Te", "Te", "Te", "Te", "Te", "Te", "Be", "Be", "Be", "Be", "Be", "Be", "Te", "Te", "Te", "Te", "Te", "Te", "Be", "Be", "Be", "Be", "Be", "Be", "Te", "Te", "Te", "Te", "Te", "Te", "Be", "Be", "Be", "Be", "Be", "Be", "Te", "Te", "Te", "Te", "Te", "Te", "Be", "Be", "Be", "Be", "Be", "Te", "Te", "Te", "Te", "Te", "Te", "Be", "Rh", "Be", "Rh", "Rh", "Rh", "Rh", "Rh", "Rh", "Rh", "Si", "Si", "Rh", "Rh", "Si", "Si", "Si", "Si", "Si", "Si", "Si", "Si", "Si", "Si", "Rh", "Rh", "Rh", "Rh", "Rh", "Rh", "Rh", "Rh", "Rh", "Rh", "Rh", "Rh", "Si", "Si", "Si", "Si", "Si", "Si", "Si", "Si", "Si", "Si", "Si", "Si", "Rh", "Rh", "Rh", "Rh", "Rh", "Rh", "Rh", "Rh", "Rh", "Rh", "Rh", "Rh", "Si", "Si", "Si", "Si", "Si", "Si", "Si", "Si", "Si", "Si", "Si", "Si", "Rh", "Rh", "Rh", "Rh", "Rh", "Rh"], "cartesian_positions_angstrom": [[4.751, 6.796, -14.044], [7.437, 10.773, -14.03], [2.132, 2.763, -14.023], [4.807, 1.986, -13.383], [7.396, 5.984, -13.336], [2.114, 10.102, -13.344], [6.649, 8.444, -13.3], [3.976, 4.456, -13.266], [1.314, 0.472, -13.312], [3.983, 11.574, -12.756], [6.627, 3.492, -12.671], [1.186, 7.441, -12.615], [4.028, 8.534, -12.219], [6.847, 0.543, -12.151], [1.377, 4.608, -12.152], [3.236, 6.221, -11.772], [5.878, 10.179, -11.774], [0.586, 2.225, -11.728], [3.051, 2.032, -11.697], [5.63, 6.034, -11.626], [0.286, 10.143, -11.622], [4.783, 3.661, -11.121], [7.279, 7.681, -11.068], [2.051, 11.749, -11.092], [2.071, 8.779, -10.913], [4.912, 0.692, -10.883], [7.463, 4.728, -10.823], [3.808, 10.367, -10.717], [6.639, 2.301, -10.372], [1.374, 6.32, -10.255], [1.507, 2.03, -9.698], [6.121, 9.894, -9.622], [2.009, 4.108, -8.576], [6.071, 3.907, -8.543], [5.914, 11.971, -8.46], [6.089, 7.837, -8.507], [1.986, 7.928, -8.439], [1.949, 12.039, -8.426], [4.028, 7.945, -7.128], [3.993, 4.012, -7.128], [0.071, 4.008, -7.078], [7.954, 0.019, -7.067], [-0.016, 8.034, -7.043], [3.96, -0.004, -7.028], [4.004, 2.021, -5.674], [4.021, 5.983, -5.678], [4.001, 9.967, -5.681], [0.006, 2.015, -5.661], [0.007, 6.005, -5.659], [-0.022, 10.028, -5.653], [6.004, 10.006, -4.245], [6.004, 2.001, -4.245], [6.004, 6.004, -4.245], [2.001, 10.006, -4.245], [2.001, 2.001, -4.245], [2.001, 6.004, -4.245], [6.004, 12.007, -2.83], [6.004, 4.002, -2.83], [6.004, 8.005, -2.83], [2.001, 12.007, -2.83], [2.001, 4.002, -2.83], [2.001, 8.005, -2.83], [0.0, 8.005, -1.415], [0.0, 0.0, -1.415], [0.0, 4.002, -1.415], [4.002, 8.005, -1.415], [4.002, 0.0, -1.415], [4.002, 4.002, -1.415], [0.0, 10.006, 0.0], [0.0, 2.001, 0.0], [0.0, 6.004, 0.0], [4.002, 10.006, 0.0], [4.002, 2.001, 0.0], [4.002, 6.004, 0.0], [2.001, 6.004, 1.415], [2.001, 10.006, 1.415], [2.001, 2.001, 1.415], [6.004, 6.004, 1.415], [6.004, 10.006, 1.415], [6.004, 2.001, 1.415], [2.001, 8.005, 2.83], [2.001, 12.007, 2.83], [2.001, 4.002, 2.83], [6.004, 8.005, 2.83], [6.004, 12.007, 2.83], [6.004, 4.002, 2.83], [4.002, 4.002, 4.245], [4.002, 8.005, 4.245], [4.002, 0.0, 4.245], [8.005, 4.002, 4.245], [8.005, 8.005, 4.245], [8.005, 0.0, 4.245], [3.99, 5.98, 5.673], [3.94, 10.003, 5.638], [4.011, 2.018, 5.651], [-0.013, 5.991, 5.677], [-0.033, 10.0, 5.66], [8.017, 2.016, 5.658], [5.923, 10.033, 7.03], [2.023, 1.98, 7.074], [6.007, 1.94, 7.069], [1.989, 5.977, 7.095], [1.959, 10.094, 7.102], [5.987, 5.965, 7.099], [6.069, -0.04, 8.431], [1.877, 7.991, 8.466], [5.798, 7.993, 8.456], [1.927, 0.079, 8.51], [6.102, 3.953, 8.557], [2.084, 3.986, 8.583], [4.022, 0.004, 9.642], [7.801, 7.945, 9.75], [3.804, 7.978, 9.966], [4.122, 3.983, 10.0], [0.12, 3.894, 10.052], [-0.236, 10.112, 10.99], [3.611, 10.104, 11.151], [7.796, 6.051, 11.263], [4.616, 1.89, 11.28], [3.855, 6.015, 11.472], [0.724, 1.992, 11.677], [5.72, 10.404, 12.092], [6.811, 0.364, 12.768], [6.679, 8.393, 12.97], [5.839, 6.175, 13.158], [2.924, 1.928, 13.305], [0.372, 9.906, 13.505], [3.026, 10.811, 13.687], [5.722, 3.005, 13.654], [0.448, 6.885, 13.708], [3.193, 6.282, 14.063], [4.818, 0.556, 14.127], [2.235, 8.577, 14.197], [5.746, 10.156, 14.279], [0.392, 2.573, 14.156], [7.469, 4.701, 14.23], [2.403, 3.87, 14.529], [4.982, 7.846, 14.675], [7.572, 11.716, 14.849], [4.916, 4.707, 15.092], [2.225, 0.636, 15.15], [7.595, 8.626, 15.272], [3.934, 10.386, 15.861], [6.588, 2.455, 15.812], [1.3, 6.381, 15.84], [4.139, 2.312, 15.804], [6.756, 6.372, 15.868], [1.492, 10.373, 15.922], [5.712, 11.941, 16.535], [3.073, 7.912, 16.498], [0.358, 3.985, 16.585], [0.36, 1.026, 16.716], [3.028, 4.939, 16.68], [5.708, 8.978, 16.858], [3.017, 0.203, 17.456], [5.669, 4.209, 17.418], [0.392, 8.18, 17.493], [2.25, 2.672, 17.398], [4.908, 6.643, 17.459], [7.569, 10.656, 17.488], [4.89, 1.742, 18.025], [7.553, 5.751, 18.072], [2.232, 9.693, 18.102], [7.543, 2.734, 18.479], [2.201, 6.72, 18.488], [4.865, 10.724, 18.492], [1.257, 0.401, 19.095], [3.915, 4.379, 19.072], [6.576, 8.409, 19.126], [6.835, 0.408, 19.086], [1.486, 4.423, 19.094], [4.106, 8.371, 19.123], [5.7, 5.964, 19.769], [0.366, 9.972, 19.806], [3.044, 1.981, 19.724], [5.692, 2.978, 20.042], [0.335, 6.988, 20.098], [3.007, 10.987, 20.073], [0.375, 2.228, 20.71], [3.03, 6.206, 20.72], [5.693, 10.232, 20.702], [7.567, 4.661, 20.726], [2.217, 8.652, 20.765], [4.894, 0.658, 20.702], [2.235, 3.733, 21.304], [4.881, 7.71, 21.342], [7.561, 11.73, 21.323], [4.879, 4.709, 21.736], [7.54, 8.717, 21.765], [2.208, 0.722, 21.738], [6.601, 2.41, 22.385], [1.245, 6.389, 22.414], [3.915, 10.441, 22.398], [4.124, 2.371, 22.335], [6.777, 6.364, 22.397], [1.482, 10.382, 22.429], [3.015, 7.954, 23.035], [5.708, 11.999, 22.982], [0.394, 3.989, 23.009]]}}, {"contact_face": "(110)", "contact_strains_percent": [4.7, -1.3], "area_angstrom2": 96.1, "formula": "Be48Rh46Si42Te54", "electron_barrier_eV": 2.35, "hole_barrier_eV": 0.06, "interface_energy_J_per_m2": 1.52, "rough_electron_barriers_at_the_semiconductors_upper_and_lower_faces_from_the_field_in_its_middle_eV": [2.51, 2.19], "k_mesh": [4, 2, 1], "largest_force_eV_per_angstrom": 0.088, "relaxation_settled": true, "thickest_mixed_layer_angstrom": 0.0, "contact_atoms": 88, "contact_atoms_over_3.6_angstrom_from_the_semiconductors": 55, "structure_from_the_learned_potential": {"lattice_angstrom": [[8.005, 0.0, 0.0], [0.0, 12.007, 0.0], [-2.967, 5.927, 37.543]], "species": ["Si", "Si", "Si", "Si", "Si", "Si", "Si", "Rh", "Rh", "Rh", "Si", "Si", "Rh", "Rh", "Rh", "Rh", "Rh", "Rh", "Si", "Si", "Si", "Rh", "Rh", "Be", "Be", "Te", "Te", "Te", "Te", "Te", "Te", "Be", "Be", "Be", "Be", "Te", "Te", "Te", "Te", "Te", "Te", "Be", "Be", "Be", "Be", "Be", "Be", "Te", "Te", "Te", "Te", "Te", "Te", "Be", "Be", "Be", "Be", "Be", "Be", "Te", "Te", "Te", "Te", "Te", "Te", "Be", "Be", "Be", "Be", "Be", "Be", "Te", "Te", "Te", "Te", "Te", "Te", "Be", "Be", "Be", "Be", "Be", "Be", "Te", "Te", "Te", "Te", "Te", "Te", "Be", "Be", "Be", "Be", "Be", "Be", "Te", "Te", "Te", "Te", "Te", "Te", "Be", "Be", "Be", "Be", "Be", "Be", "Te", "Te", "Te", "Te", "Te", "Te", "Be", "Be", "Be", "Te", "Te", "Te", "Te", "Te", "Te", "Be", "Be", "Be", "Rh", "Rh", "Si", "Si", "Si", "Rh", "Rh", "Rh", "Rh", "Rh", "Rh", "Si", "Si", "Si", "Rh", "Rh", "Rh", "Si", "Si", "Si", "Si", "Si", "Si", "Si", "Si", "Si", "Rh", "Rh", "Rh", "Rh", "Rh", "Rh", "Rh", "Rh", "Rh", "Rh", "Rh", "Rh", "Si", "Si", "Si", "Si", "Si", "Si", "Si", "Si", "Si", "Si", "Si", "Si", "Rh", "Rh", "Rh", "Rh", "Rh", "Rh", "Rh", "Rh", "Rh", "Rh", "Rh", "Rh", "Si", "Si", "Si"], "cartesian_positions_angstrom": [[7.601, 0.333, -15.702], [2.193, 8.29, -15.683], [4.82, 4.354, -15.705], [2.332, 11.384, -15.283], [7.64, 3.373, -15.283], [4.897, 7.426, -15.186], [7.572, 8.347, -14.722], [6.72, 6.044, -14.703], [1.475, 1.945, -14.679], [4.16, 9.724, -14.645], [4.966, 0.273, -14.513], [2.163, 4.296, -14.346], [6.85, 10.642, -14.013], [1.37, 6.731, -13.937], [4.154, 2.655, -13.952], [6.829, 1.607, -13.884], [1.485, 9.597, -13.775], [4.038, 5.657, -13.8], [5.821, 4.162, -13.318], [3.296, 7.969, -13.169], [0.627, 0.112, -13.176], [3.04, 11.929, -13.094], [0.078, 4.028, -13.028], [4.846, 10.323, -12.588], [0.049, 8.084, -12.416], [2.707, 10.018, -11.332], [6.818, 9.823, -11.359], [3.837, 1.858, -11.401], [7.895, 1.993, -11.303], [0.243, 5.989, -11.243], [4.153, 6.238, -11.196], [5.842, 1.88, -9.896], [1.972, 1.998, -9.846], [6.16, 6.086, -9.818], [2.167, 6.025, -9.747], [5.987, 3.983, -8.555], [1.95, -0.003, -8.542], [5.928, 11.975, -8.495], [2.015, 3.985, -8.464], [6.08, 8.048, -8.484], [2.045, 8.029, -8.47], [7.945, 0.018, -7.139], [3.949, 0.03, -7.117], [4.043, 8.006, -7.108], [0.046, 7.999, -7.08], [7.983, 3.991, -7.069], [4.02, 3.994, -7.045], [4.0, 2.003, -5.639], [4.015, 6.006, -5.652], [4.0, 10.015, -5.663], [-0.005, 1.998, -5.656], [-0.002, 5.992, -5.65], [0.004, 10.019, -5.66], [6.004, 10.006, -4.245], [6.004, 2.001, -4.245], [6.004, 6.004, -4.245], [2.001, 10.006, -4.245], [2.001, 2.001, -4.245], [2.001, 6.004, -4.245], [6.004, 12.007, -2.83], [6.004, 4.002, -2.83], [6.004, 8.005, -2.83], [2.001, 12.007, -2.83], [2.001, 4.002, -2.83], [2.001, 8.005, -2.83], [0.0, 8.005, -1.415], [0.0, 0.0, -1.415], [0.0, 4.002, -1.415], [4.002, 8.005, -1.415], [4.002, 0.0, -1.415], [4.002, 4.002, -1.415], [0.0, 10.006, 0.0], [0.0, 2.001, 0.0], [0.0, 6.004, 0.0], [4.002, 10.006, 0.0], [4.002, 2.001, 0.0], [4.002, 6.004, 0.0], [2.001, 6.004, 1.415], [2.001, 10.006, 1.415], [2.001, 2.001, 1.415], [6.004, 6.004, 1.415], [6.004, 10.006, 1.415], [6.004, 2.001, 1.415], [2.001, 8.005, 2.83], [2.001, 12.007, 2.83], [2.001, 4.002, 2.83], [6.004, 8.005, 2.83], [6.004, 12.007, 2.83], [6.004, 4.002, 2.83], [4.002, 4.002, 4.245], [4.002, 8.005, 4.245], [4.002, 0.0, 4.245], [8.005, 4.002, 4.245], [8.005, 8.005, 4.245], [8.005, 0.0, 4.245], [4.014, 5.991, 5.646], [3.964, 10.008, 5.631], [4.043, 2.009, 5.653], [-0.007, 5.993, 5.645], [-0.024, 10.01, 5.639], [8.017, 2.003, 5.658], [5.951, 10.004, 7.067], [2.04, 2.047, 7.083], [2.003, 5.994, 7.08], [1.971, 10.002, 7.098], [6.007, 5.954, 7.123], [6.034, 1.995, 7.152], [5.996, 8.006, 8.44], [1.907, 0.046, 8.46], [1.808, 7.978, 8.477], [2.229, 4.029, 8.519], [6.04, 11.96, 8.528], [6.045, 3.974, 8.615], [3.904, 7.996, 9.55], [3.947, 11.965, 9.667], [0.183, 4.022, 9.681], [3.391, 9.99, 11.192], [0.348, 1.79, 11.239], [4.282, 6.185, 11.316], [7.198, 9.746, 11.354], [4.255, 1.959, 11.349], [0.219, 5.949, 11.46], [7.435, 11.793, 12.429], [4.808, 3.953, 12.491], [2.36, 6.656, 12.666], [1.262, 10.072, 12.933], [6.372, 1.958, 13.001], [1.862, 0.25, 13.178], [7.242, 4.133, 13.266], [4.607, 8.018, 13.28], [6.411, 6.392, 13.797], [1.018, 2.462, 13.835], [3.847, 10.328, 13.821], [6.523, 9.337, 13.901], [3.696, 1.47, 13.903], [1.082, 5.407, 14.036], [5.506, 11.909, 14.339], [2.822, 3.865, 14.504], [0.243, 7.846, 14.506], [2.632, 7.8, 14.641], [5.147, 3.99, 14.693], [7.844, 11.925, 14.677], [4.541, 6.257, 15.249], [1.92, 10.162, 15.236], [7.184, 2.174, 15.309], [1.949, 1.274, 15.7], [7.242, 5.289, 15.755], [4.686, 9.282, 15.723], [7.236, 10.197, 16.245], [1.927, 6.159, 16.292], [4.53, 2.22, 16.262], [6.536, 7.823, 16.332], [1.149, 3.814, 16.348], [3.874, 11.883, 16.257], [1.194, 8.441, 17.043], [3.824, 4.476, 17.107], [6.533, 0.452, 17.088], [3.84, 7.484, 17.203], [6.459, 3.462, 17.181], [1.173, 11.437, 17.128], [5.257, 9.961, 17.924], [7.96, 5.906, 17.966], [2.599, 1.9, 17.927], [2.89, 9.943, 17.912], [5.566, 5.961, 17.944], [0.222, 1.951, 17.929], [1.949, 4.219, 18.58], [4.616, 0.249, 18.526], [7.315, 8.242, 18.562], [1.932, 7.23, 18.998], [4.617, 3.258, 18.985], [7.269, 11.265, 18.999], [4.558, 8.227, 19.576], [7.279, 4.203, 19.6], [1.908, 0.209, 19.589], [3.837, 5.875, 19.617], [6.504, 1.868, 19.596], [1.143, 9.884, 19.575], [6.529, 6.488, 20.342], [1.173, 2.435, 20.326], [3.802, 10.461, 20.355], [1.178, 5.403, 20.523], [3.831, 1.461, 20.424], [6.461, 9.448, 20.437], [2.561, 7.913, 21.202], [5.339, 3.931, 21.194], [7.894, 11.902, 21.234], [0.22, 8.028, 21.271], [2.932, 3.943, 21.276], [5.532, 11.935, 21.259]]}, "structure_relaxed_in_r2scan": {"lattice_angstrom": [[8.005, 0.0, 0.0], [0.0, 12.007, 0.0], [-3.005, 5.903, 37.425]], "species": ["Si", "Si", "Si", "Si", "Si", "Si", "Si", "Rh", "Rh", "Rh", "Si", "Si", "Rh", "Rh", "Rh", "Rh", "Rh", "Rh", "Si", "Si", "Si", "Rh", "Rh", "Be", "Be", "Te", "Te", "Te", "Te", "Te", "Te", "Be", "Be", "Be", "Be", "Te", "Te", "Te", "Te", "Te", "Te", "Be", "Be", "Be", "Be", "Be", "Be", "Te", "Te", "Te", "Te", "Te", "Te", "Be", "Be", "Be", "Be", "Be", "Be", "Te", "Te", "Te", "Te", "Te", "Te", "Be", "Be", "Be", "Be", "Be", "Be", "Te", "Te", "Te", "Te", "Te", "Te", "Be", "Be", "Be", "Be", "Be", "Be", "Te", "Te", "Te", "Te", "Te", "Te", "Be", "Be", "Be", "Be", "Be", "Be", "Te", "Te", "Te", "Te", "Te", "Te", "Be", "Be", "Be", "Be", "Be", "Be", "Te", "Te", "Te", "Te", "Te", "Te", "Be", "Be", "Be", "Te", "Te", "Te", "Te", "Te", "Te", "Be", "Be", "Be", "Rh", "Rh", "Si", "Si", "Si", "Rh", "Rh", "Rh", "Rh", "Rh", "Rh", "Si", "Si", "Si", "Rh", "Rh", "Rh", "Si", "Si", "Si", "Si", "Si", "Si", "Si", "Si", "Si", "Rh", "Rh", "Rh", "Rh", "Rh", "Rh", "Rh", "Rh", "Rh", "Rh", "Rh", "Rh", "Si", "Si", "Si", "Si", "Si", "Si", "Si", "Si", "Si", "Si", "Si", "Si", "Rh", "Rh", "Rh", "Rh", "Rh", "Rh", "Rh", "Rh", "Rh", "Rh", "Rh", "Rh", "Si", "Si", "Si"], "cartesian_positions_angstrom": [[7.648, 0.323, -15.642], [2.239, 8.295, -15.63], [4.892, 4.347, -15.687], [2.334, 11.367, -15.248], [7.616, 3.386, -15.258], [4.933, 7.396, -15.149], [7.609, 8.307, -14.648], [6.743, 5.894, -14.733], [1.474, 1.874, -14.657], [4.183, 9.691, -14.607], [4.979, 0.243, -14.504], [2.169, 4.298, -14.396], [6.87, 10.628, -13.972], [1.398, 6.713, -13.949], [4.167, 2.6, -13.923], [6.849, 1.585, -13.807], [1.567, 9.537, -13.622], [4.069, 5.6, -13.76], [5.859, 4.095, -13.312], [3.352, 7.914, -13.16], [0.637, 0.082, -13.132], [3.032, 11.904, -13.045], [0.092, 3.967, -12.962], [4.787, 10.2, -12.506], [0.104, 8.049, -12.386], [2.666, 10.117, -11.173], [6.822, 9.767, -11.33], [3.824, 1.822, -11.378], [7.898, 1.95, -11.256], [0.176, 5.955, -11.22], [4.091, 6.27, -11.177], [5.846, 1.886, -9.863], [1.98, 2.007, -9.82], [6.13, 6.072, -9.81], [2.088, 6.034, -9.748], [5.968, 3.979, -8.556], [1.99, 0.016, -8.491], [5.952, 11.961, -8.495], [2.0, 3.995, -8.466], [6.053, 8.038, -8.478], [2.001, 8.034, -8.456], [7.945, 0.012, -7.11], [3.998, 0.026, -7.082], [4.013, 8.014, -7.099], [0.014, 8.002, -7.059], [7.972, 3.992, -7.066], [4.009, 3.999, -7.044], [4.002, 2.01, -5.647], [4.01, 6.009, -5.667], [4.003, 10.014, -5.667], [-0.003, 2.001, -5.666], [-0.006, 5.991, -5.658], [0.001, 10.018, -5.664], [6.004, 10.006, -4.245], [6.004, 2.001, -4.245], [6.004, 6.004, -4.245], [2.001, 10.006, -4.245], [2.001, 2.001, -4.245], [2.001, 6.004, -4.245], [6.004, 12.007, -2.83], [6.004, 4.002, -2.83], [6.004, 8.005, -2.83], [2.001, 12.007, -2.83], [2.001, 4.002, -2.83], [2.001, 8.005, -2.83], [0.0, 8.005, -1.415], [0.0, 0.0, -1.415], [0.0, 4.002, -1.415], [4.002, 8.005, -1.415], [4.002, 0.0, -1.415], [4.002, 4.002, -1.415], [0.0, 10.006, 0.0], [0.0, 2.001, 0.0], [0.0, 6.004, 0.0], [4.002, 10.006, 0.0], [4.002, 2.001, 0.0], [4.002, 6.004, 0.0], [2.001, 6.004, 1.415], [2.001, 10.006, 1.415], [2.001, 2.001, 1.415], [6.004, 6.004, 1.415], [6.004, 10.006, 1.415], [6.004, 2.001, 1.415], [2.001, 8.005, 2.83], [2.001, 12.007, 2.83], [2.001, 4.002, 2.83], [6.004, 8.005, 2.83], [6.004, 12.007, 2.83], [6.004, 4.002, 2.83], [4.002, 4.002, 4.245], [4.002, 8.005, 4.245], [4.002, 0.0, 4.245], [8.005, 4.002, 4.245], [8.005, 8.005, 4.245], [8.005, 0.0, 4.245], [4.001, 5.996, 5.652], [3.976, 10.012, 5.643], [4.027, 2.011, 5.654], [-0.014, 5.995, 5.653], [-0.019, 10.02, 5.641], [8.015, 2.01, 5.663], [5.979, 10.034, 7.058], [2.032, 2.052, 7.074], [1.994, 6.003, 7.068], [1.976, 10.006, 7.076], [5.999, 5.969, 7.1], [6.022, 2.005, 7.112], [5.961, 8.037, 8.417], [1.923, 0.046, 8.449], [1.782, 7.991, 8.443], [2.183, 4.038, 8.518], [6.039, 12.002, 8.514], [6.027, 3.98, 8.574], [3.866, 8.066, 9.538], [3.956, 11.992, 9.669], [0.13, 3.991, 9.67], [3.359, 10.013, 11.148], [0.306, 1.773, 11.185], [4.204, 6.211, 11.229], [7.206, 9.727, 11.337], [4.283, 2.013, 11.345], [0.159, 5.903, 11.462], [7.435, 11.758, 12.429], [4.853, 4.024, 12.488], [2.369, 6.655, 12.656], [1.284, 10.075, 12.879], [6.384, 1.954, 12.965], [1.851, 0.238, 13.148], [7.267, 4.115, 13.236], [4.661, 7.935, 13.235], [6.472, 6.364, 13.808], [1.044, 2.422, 13.773], [3.878, 10.244, 13.754], [6.567, 9.328, 13.915], [3.714, 1.422, 13.903], [1.115, 5.393, 14.047], [5.526, 11.843, 14.353], [2.848, 3.839, 14.506], [0.278, 7.815, 14.538], [2.684, 7.749, 14.611], [5.213, 3.937, 14.681], [7.907, 11.894, 14.655], [4.554, 6.239, 15.239], [1.928, 10.189, 15.208], [7.182, 2.182, 15.297], [1.936, 1.224, 15.676], [7.24, 5.231, 15.747], [4.678, 9.202, 15.688], [7.263, 10.157, 16.229], [1.946, 6.12, 16.281], [4.563, 2.14, 16.246], [6.495, 7.705, 16.302], [1.082, 3.673, 16.303], [3.812, 11.72, 16.195], [1.156, 8.489, 16.903], [3.766, 4.491, 16.986], [6.468, 0.485, 16.975], [3.8, 7.496, 17.264], [6.411, 3.499, 17.257], [1.122, 11.485, 17.217], [5.368, 9.91, 17.873], [8.068, 5.885, 17.915], [2.699, 1.876, 17.877], [2.903, 9.914, 17.85], [5.57, 5.91, 17.906], [0.219, 1.894, 17.891], [1.933, 4.204, 18.532], [4.589, 0.226, 18.476], [7.297, 8.234, 18.514], [1.934, 7.229, 18.947], [4.588, 3.266, 18.964], [7.267, 11.236, 18.929], [4.581, 8.176, 19.533], [7.285, 4.158, 19.547], [1.9, 0.162, 19.522], [3.798, 5.716, 19.586], [6.44, 1.733, 19.561], [1.093, 9.696, 19.522], [6.484, 6.502, 20.188], [1.114, 2.456, 20.187], [3.756, 10.499, 20.15], [1.144, 5.437, 20.542], [3.771, 1.51, 20.455], [6.422, 9.486, 20.487], [2.639, 7.898, 21.164], [5.428, 3.906, 21.193], [7.967, 11.879, 21.151], [0.22, 7.938, 21.199], [2.93, 3.879, 21.203], [5.542, 11.894, 21.149]]}}, {"contact_face": "(100)", "contact_strains_percent": [-4.4, -4.4], "area_angstrom2": 80.1, "formula": "Be38Rh48Si48Te40", "electron_barrier_eV": 2.15, "hole_barrier_eV": 0.26, "interface_energy_J_per_m2": 1.53, "rough_electron_barriers_at_the_semiconductors_upper_and_lower_faces_from_the_field_in_its_middle_eV": [1.57, 2.73], "k_mesh": [4, 4, 1], "largest_force_eV_per_angstrom": 0.106, "relaxation_settled": true, "thickest_mixed_layer_angstrom": 0.0, "contact_atoms": 96, "contact_atoms_over_3.6_angstrom_from_the_semiconductors": 71, "structure_from_the_learned_potential": {"lattice_angstrom": [[4.002, 8.005, 0.0], [-8.005, 4.002, 0.0], [-0.128, 0.646, 38.835]], "species": ["Si", "Si", "Si", "Si", "Rh", "Rh", "Rh", "Rh", "Rh", "Rh", "Rh", "Rh", "Si", "Si", "Si", "Si", "Si", "Si", "Si", "Si", "Rh", "Rh", "Rh", "Rh", "Be", "Be", "Te", "Te", "Te", "Te", "Te", "Be", "Be", "Be", "Te", "Te", "Te", "Te", "Te", "Be", "Be", "Be", "Be", "Be", "Te", "Te", "Te", "Te", "Te", "Be", "Be", "Be", "Be", "Be", "Te", "Te", "Te", "Te", "Te", "Be", "Be", "Be", "Be", "Be", "Te", "Te", "Te", "Te", "Te", "Be", "Be", "Be", "Be", "Be", "Te", "Te", "Te", "Te", "Te", "Be", "Be", "Be", "Be", "Be", "Te", "Te", "Te", "Te", "Te", "Be", "Be", "Be", "Be", "Be", "Te", "Te", "Te", "Te", "Te", "Be", "Be", "Be", "Rh", "Rh", "Rh", "Si", "Rh", "Si", "Si", "Si", "Si", "Si", "Si", "Si", "Rh", "Rh", "Rh", "Rh", "Rh", "Rh", "Rh", "Rh", "Si", "Si", "Si", "Si", "Si", "Si", "Si", "Si", "Rh", "Rh", "Rh", "Rh", "Rh", "Rh", "Rh", "Rh", "Si", "Si", "Si", "Si", "Si", "Si", "Si", "Si", "Rh", "Rh", "Rh", "Rh", "Rh", "Rh", "Rh", "Rh", "Si", "Si", "Si", "Si", "Si", "Si", "Si", "Si", "Rh", "Rh", "Rh", "Rh", "Rh", "Rh", "Rh", "Rh", "Si", "Si", "Si", "Si"], "cartesian_positions_angstrom": [[2.345, 8.264, -16.475], [-1.637, 10.281, -16.461], [0.348, 4.27, -16.437], [-3.654, 6.301, -16.426], [-3.89, 3.839, -16.309], [-1.865, 7.812, -16.279], [0.104, 1.788, -16.241], [2.11, 5.81, -16.234], [-3.378, 9.803, -14.911], [-1.436, 3.791, -14.896], [0.593, 7.836, -14.874], [-5.46, 5.82, -14.87], [-3.176, 2.153, -14.664], [-1.216, 6.151, -14.589], [-7.223, 4.119, -14.559], [-5.237, 8.172, -14.521], [-3.42, 4.838, -13.976], [0.532, 2.844, -13.944], [2.61, 6.734, -13.885], [-1.439, 8.793, -13.822], [-3.176, 7.183, -13.823], [-5.123, 3.233, -13.795], [0.795, 5.207, -13.74], [-1.186, 1.1, -13.678], [0.751, 8.114, -12.518], [-5.622, 5.059, -12.454], [-0.324, 10.071, -11.528], [0.127, 0.993, -11.382], [-3.945, 6.499, -11.385], [0.176, 6.103, -11.254], [-4.091, 10.17, -11.101], [-1.988, 5.986, -9.919], [-2.061, 10.008, -9.743], [2.0, 6.038, -9.596], [-1.999, 3.957, -8.62], [-6.0, 7.899, -8.522], [-1.97, 7.975, -8.45], [-5.987, 4.043, -8.493], [1.973, 8.123, -8.427], [-3.953, 4.02, -7.158], [-0.023, 4.012, -7.165], [-3.999, 12.002, -7.096], [-4.063, 7.997, -7.084], [0.047, 8.008, -7.014], [0.004, 10.038, -5.641], [-3.997, 5.992, -5.649], [-4.001, 10.001, -5.646], [-0.002, 2.015, -5.656], [-0.005, 5.984, -5.642], [2.001, 6.004, -4.245], [-2.001, 2.001, -4.245], [-2.001, 6.004, -4.245], [-2.001, 10.006, -4.245], [-6.004, 6.004, -4.245], [2.001, 8.005, -2.83], [-2.001, 4.002, -2.83], [-2.001, 8.005, -2.83], [-6.004, 4.002, -2.83], [-6.004, 8.005, -2.83], [-4.002, 8.005, -1.415], [0.0, 0.0, -1.415], [0.0, 4.002, -1.415], [0.0, 8.005, -1.415], [-4.002, 4.002, -1.415], [-4.002, 10.006, 0.0], [0.0, 2.001, 0.0], [0.0, 6.004, 0.0], [0.0, 10.006, 0.0], [-4.002, 6.004, 0.0], [-2.001, 6.004, 1.415], [-2.001, 10.006, 1.415], [-6.004, 6.004, 1.415], [2.001, 6.004, 1.415], [-2.001, 2.001, 1.415], [-2.001, 8.005, 2.83], [-6.004, 4.002, 2.83], [-6.004, 8.005, 2.83], [2.001, 8.005, 2.83], [-2.001, 4.002, 2.83], [0.0, 4.002, 4.245], [0.0, 8.005, 4.245], [-4.002, 4.002, 4.245], [-4.002, 8.005, 4.245], [4.002, 8.005, 4.245], [0.023, 6.008, 5.665], [-0.001, 10.006, 5.677], [-4.03, 5.997, 5.69], [-4.022, 9.998, 5.655], [0.027, 2.0, 5.649], [-1.984, 6.104, 7.037], [-1.951, 1.942, 7.048], [-2.047, 9.943, 7.066], [2.012, 6.034, 7.127], [-6.037, 5.993, 7.158], [-2.05, 4.005, 8.414], [-2.065, 8.01, 8.515], [1.853, 4.012, 8.516], [2.145, 8.003, 8.53], [-6.053, 3.952, 8.541], [0.043, 8.744, 9.424], [-4.034, 3.549, 9.839], [-0.152, 4.032, 9.997], [-3.838, 11.856, 10.61], [-5.83, 7.864, 11.137], [-1.708, 5.874, 11.214], [-4.057, 9.514, 11.301], [0.141, 9.873, 11.35], [-6.105, 5.489, 11.349], [-2.085, 3.469, 11.455], [-0.042, 7.513, 11.566], [-2.003, 10.94, 11.868], [2.241, 8.847, 11.822], [-3.803, 6.917, 11.905], [0.272, 4.975, 12.105], [-4.116, 4.488, 12.24], [-0.066, 2.42, 12.233], [2.065, 6.512, 12.352], [-2.103, 8.495, 12.397], [-5.539, 6.456, 13.644], [-1.538, 4.42, 13.68], [-3.479, 10.478, 13.773], [0.468, 8.422, 13.783], [-1.376, 6.77, 13.901], [-3.386, 2.774, 13.886], [-5.31, 8.788, 13.894], [-7.354, 4.81, 13.948], [0.435, 3.405, 14.594], [-3.579, 5.41, 14.584], [2.45, 7.415, 14.635], [-1.582, 9.399, 14.673], [-5.339, 3.896, 14.915], [-1.342, 1.886, 14.896], [-3.366, 7.847, 14.912], [0.663, 5.848, 14.869], [-5.868, 7.857, 16.239], [-1.854, 5.853, 16.244], [-3.855, 11.881, 16.272], [0.149, 9.877, 16.269], [-6.011, 5.527, 16.522], [-2.011, 3.522, 16.511], [-4.013, 9.528, 16.502], [-0.006, 7.524, 16.475], [-3.792, 6.904, 17.19], [0.209, 4.91, 17.18], [-5.79, 2.914, 17.202], [-1.794, 0.914, 17.192], [-0.007, 2.436, 17.48], [-4.006, 4.438, 17.479], [1.989, 6.436, 17.457], [-2.006, 8.431, 17.461], [-5.503, 6.458, 18.822], [-1.501, 4.455, 18.816], [-3.506, 10.448, 18.808], [0.497, 8.449, 18.811], [-7.355, 4.786, 19.084], [-3.35, 2.785, 19.084], [-5.354, 8.796, 19.092], [-1.354, 6.791, 19.092], [0.43, 3.405, 19.773], [-3.577, 5.4, 19.789], [2.426, 7.4, 19.764], [-1.577, 9.4, 19.773], [-5.359, 3.864, 20.019], [-1.35, 1.873, 20.03], [-3.356, 7.876, 20.034], [0.653, 5.872, 20.029], [-5.865, 7.867, 21.402], [-1.844, 5.864, 21.388], [-3.865, 11.859, 21.372], [0.152, 9.861, 21.376], [-6.034, 5.523, 21.629], [-2.01, 3.518, 21.64], [-4.019, 9.517, 21.671], [-0.007, 7.513, 21.641]]}, "structure_relaxed_in_r2scan": {"lattice_angstrom": [[4.002, 8.005, 0.0], [-8.005, 4.002, 0.0], [-0.087, 0.644, 38.81]], "species": ["Si", "Si", "Si", "Si", "Rh", "Rh", "Rh", "Rh", "Rh", "Rh", "Rh", "Rh", "Si", "Si", "Si", "Si", "Si", "Si", "Si", "Si", "Rh", "Rh", "Rh", "Rh", "Be", "Be", "Te", "Te", "Te", "Te", "Te", "Be", "Be", "Be", "Te", "Te", "Te", "Te", "Te", "Be", "Be", "Be", "Be", "Be", "Te", "Te", "Te", "Te", "Te", "Be", "Be", "Be", "Be", "Be", "Te", "Te", "Te", "Te", "Te", "Be", "Be", "Be", "Be", "Be", "Te", "Te", "Te", "Te", "Te", "Be", "Be", "Be", "Be", "Be", "Te", "Te", "Te", "Te", "Te", "Be", "Be", "Be", "Be", "Be", "Te", "Te", "Te", "Te", "Te", "Be", "Be", "Be", "Be", "Be", "Te", "Te", "Te", "Te", "Te", "Be", "Be", "Be", "Rh", "Rh", "Rh", "Si", "Rh", "Si", "Si", "Si", "Si", "Si", "Si", "Si", "Rh", "Rh", "Rh", "Rh", "Rh", "Rh", "Rh", "Rh", "Si", "Si", "Si", "Si", "Si", "Si", "Si", "Si", "Rh", "Rh", "Rh", "Rh", "Rh", "Rh", "Rh", "Rh", "Si", "Si", "Si", "Si", "Si", "Si", "Si", "Si", "Rh", "Rh", "Rh", "Rh", "Rh", "Rh", "Rh", "Rh", "Si", "Si", "Si", "Si", "Si", "Si", "Si", "Si", "Rh", "Rh", "Rh", "Rh", "Rh", "Rh", "Rh", "Rh", "Si", "Si", "Si", "Si"], "cartesian_positions_angstrom": [[2.314, 8.291, -16.477], [-1.665, 10.319, -16.46], [0.325, 4.3, -16.439], [-3.677, 6.327, -16.43], [-3.917, 3.891, -16.32], [-1.888, 7.847, -16.28], [0.065, 1.822, -16.256], [2.079, 5.854, -16.22], [-3.406, 9.81, -14.922], [-1.474, 3.791, -14.913], [0.579, 7.839, -14.853], [-5.494, 5.812, -14.864], [-3.213, 2.145, -14.706], [-1.233, 6.149, -14.641], [-7.272, 4.13, -14.57], [-5.25, 8.167, -14.56], [-3.448, 4.842, -13.987], [0.494, 2.835, -13.95], [2.597, 6.728, -13.852], [-1.462, 8.808, -13.796], [-3.189, 7.178, -13.846], [-5.132, 3.244, -13.823], [0.767, 5.193, -13.76], [-1.217, 1.106, -13.653], [0.706, 7.992, -12.529], [-5.574, 5.086, -12.443], [-0.304, 10.008, -11.563], [0.166, 1.02, -11.368], [-3.885, 6.494, -11.395], [0.191, 6.019, -11.242], [-4.056, 10.199, -11.094], [-1.955, 5.97, -9.898], [-2.035, 9.996, -9.749], [2.033, 6.038, -9.636], [-2.007, 3.948, -8.583], [-5.978, 7.935, -8.493], [-1.956, 7.966, -8.45], [-5.986, 4.021, -8.467], [1.985, 8.079, -8.392], [-3.952, 4.014, -7.12], [-0.017, 3.996, -7.142], [-3.993, 12.003, -7.07], [-4.035, 7.995, -7.071], [0.037, 8.006, -7.01], [0.001, 10.028, -5.64], [-3.995, 5.997, -5.65], [-3.995, 9.996, -5.642], [0.002, 2.012, -5.654], [-0.002, 5.98, -5.645], [2.001, 6.004, -4.245], [-2.001, 2.001, -4.245], [-2.001, 6.004, -4.245], [-2.001, 10.006, -4.245], [-6.004, 6.004, -4.245], [2.001, 8.005, -2.83], [-2.001, 4.002, -2.83], [-2.001, 8.005, -2.83], [-6.004, 4.002, -2.83], [-6.004, 8.005, -2.83], [-4.002, 8.005, -1.415], [0.0, 0.0, -1.415], [0.0, 4.002, -1.415], [0.0, 8.005, -1.415], [-4.002, 4.002, -1.415], [-4.002, 10.006, 0.0], [0.0, 2.001, 0.0], [0.0, 6.004, 0.0], [0.0, 10.006, 0.0], [-4.002, 6.004, 0.0], [-2.001, 6.004, 1.415], [-2.001, 10.006, 1.415], [-6.004, 6.004, 1.415], [2.001, 6.004, 1.415], [-2.001, 2.001, 1.415], [-2.001, 8.005, 2.83], [-6.004, 4.002, 2.83], [-6.004, 8.005, 2.83], [2.001, 8.005, 2.83], [-2.001, 4.002, 2.83], [0.0, 4.002, 4.245], [0.0, 8.005, 4.245], [-4.002, 4.002, 4.245], [-4.002, 8.005, 4.245], [4.002, 8.005, 4.245], [0.031, 6.008, 5.671], [0.008, 10.016, 5.678], [-4.021, 5.995, 5.704], [-4.02, 10.003, 5.653], [0.033, 2.003, 5.653], [-1.966, 6.119, 7.029], [-1.94, 1.959, 7.04], [-2.042, 9.944, 7.04], [2.025, 6.031, 7.122], [-6.033, 5.985, 7.16], [-2.015, 4.027, 8.43], [-2.062, 8.027, 8.474], [1.883, 4.007, 8.545], [2.151, 8.016, 8.517], [-6.039, 3.95, 8.58], [0.028, 8.741, 9.4], [-3.984, 3.544, 9.852], [-0.12, 4.019, 10.04], [-3.831, 11.847, 10.627], [-5.823, 7.861, 11.164], [-1.678, 5.824, 11.29], [-4.044, 9.514, 11.31], [0.13, 9.855, 11.344], [-6.102, 5.481, 11.329], [-2.104, 3.433, 11.476], [-0.027, 7.491, 11.544], [-1.994, 10.941, 11.912], [2.246, 8.861, 11.761], [-3.783, 6.892, 11.923], [0.31, 4.954, 12.21], [-4.13, 4.465, 12.242], [-0.058, 2.43, 12.222], [2.076, 6.535, 12.351], [-2.093, 8.49, 12.377], [-5.569, 6.418, 13.626], [-1.592, 4.372, 13.705], [-3.509, 10.456, 13.766], [0.436, 8.407, 13.774], [-1.392, 6.741, 13.877], [-3.41, 2.753, 13.908], [-5.326, 8.76, 13.875], [-7.387, 4.788, 13.96], [0.419, 3.376, 14.604], [-3.61, 5.396, 14.621], [2.424, 7.403, 14.66], [-1.59, 9.395, 14.675], [-5.369, 3.876, 14.904], [-1.361, 1.851, 14.898], [-3.376, 7.832, 14.881], [0.644, 5.818, 14.818], [-5.852, 7.877, 16.235], [-1.834, 5.883, 16.245], [-3.84, 11.892, 16.285], [0.161, 9.897, 16.28], [-6.021, 5.545, 16.51], [-2.021, 3.55, 16.482], [-4.023, 9.538, 16.496], [-0.018, 7.54, 16.445], [-3.786, 6.919, 17.2], [0.212, 4.922, 17.186], [-5.784, 2.926, 17.229], [-1.791, 0.926, 17.216], [-0.02, 2.474, 17.44], [-4.016, 4.479, 17.443], [1.971, 6.468, 17.42], [-2.02, 8.466, 17.434], [-5.54, 6.446, 18.815], [-1.535, 4.444, 18.811], [-3.542, 10.433, 18.818], [0.466, 8.437, 18.816], [-7.361, 4.778, 19.04], [-3.359, 2.775, 19.033], [-5.359, 8.787, 19.055], [-1.356, 6.785, 19.049], [0.413, 3.401, 19.767], [-3.594, 5.396, 19.783], [2.411, 7.395, 19.756], [-1.595, 9.389, 19.784], [-5.361, 3.839, 19.982], [-1.355, 1.852, 19.985], [-3.363, 7.848, 20.003], [0.651, 5.849, 19.987], [-5.85, 7.894, 21.39], [-1.824, 5.894, 21.369], [-3.856, 11.891, 21.356], [0.174, 9.896, 21.368], [-6.034, 5.549, 21.584], [-1.999, 3.55, 21.585], [-4.009, 9.546, 21.631], [0.011, 7.539, 21.596]]}}, {"contact_face": "(100)", "contact_strains_percent": [-4.4, -4.4], "area_angstrom2": 80.1, "formula": "Be36Rh49Si47Te40", "electron_barrier_eV": 2.21, "hole_barrier_eV": 0.2, "interface_energy_J_per_m2": 1.6, "rough_electron_barriers_at_the_semiconductors_upper_and_lower_faces_from_the_field_in_its_middle_eV": [1.74, 2.67], "k_mesh": [4, 4, 1], "largest_force_eV_per_angstrom": 0.114, "relaxation_settled": true, "thickest_mixed_layer_angstrom": 1.6, "contact_atoms": 96, "contact_atoms_over_3.6_angstrom_from_the_semiconductors": 68, "structure_from_the_learned_potential": {"lattice_angstrom": [[4.002, 8.005, 0.0], [-8.005, 4.002, 0.0], [-2.236, -1.79, 38.553]], "species": ["Si", "Si", "Si", "Si", "Rh", "Rh", "Rh", "Rh", "Rh", "Rh", "Rh", "Rh", "Si", "Si", "Si", "Si", "Be", "Si", "Si", "Rh", "Rh", "Rh", "Si", "Rh", "Rh", "Te", "Te", "Te", "Te", "Te", "Be", "Be", "Be", "Te", "Te", "Te", "Te", "Te", "Be", "Be", "Be", "Be", "Be", "Te", "Te", "Te", "Te", "Te", "Be", "Be", "Be", "Be", "Be", "Te", "Te", "Te", "Te", "Te", "Be", "Be", "Be", "Be", "Be", "Te", "Te", "Te", "Te", "Te", "Be", "Be", "Be", "Be", "Be", "Te", "Te", "Te", "Te", "Te", "Be", "Be", "Be", "Be", "Be", "Te", "Te", "Te", "Te", "Te", "Be", "Be", "Be", "Be", "Be", "Te", "Te", "Te", "Te", "Te", "Be", "Be", "Rh", "Rh", "Rh", "Rh", "Si", "Si", "Si", "Si", "Si", "Si", "Si", "Si", "Rh", "Rh", "Rh", "Rh", "Rh", "Rh", "Rh", "Rh", "Si", "Si", "Si", "Si", "Si", "Si", "Si", "Si", "Rh", "Rh", "Rh", "Rh", "Rh", "Rh", "Rh", "Rh", "Si", "Si", "Si", "Si", "Si", "Si", "Si", "Si", "Rh", "Rh", "Rh", "Rh", "Rh", "Rh", "Rh", "Rh", "Si", "Si", "Si", "Si", "Si", "Si", "Si", "Si", "Rh", "Rh", "Rh", "Rh", "Rh", "Rh", "Rh", "Rh", "Si", "Si", "Si", "Si"], "cartesian_positions_angstrom": [[-3.924, 7.175, -16.484], [-1.914, 1.186, -16.338], [-5.93, 3.22, -16.359], [0.087, 5.214, -16.273], [-7.467, 4.969, -16.254], [-1.469, 6.963, -16.272], [-3.45, 2.964, -16.195], [-5.435, 8.934, -16.163], [-3.545, 5.472, -14.921], [-1.435, 9.405, -14.872], [0.568, 3.382, -14.838], [2.523, 7.442, -14.803], [-3.753, 9.539, -14.652], [-1.786, 3.566, -14.478], [0.216, 7.588, -14.466], [-5.84, 5.659, -14.399], [1.483, 5.395, -14.028], [-2.421, 7.382, -13.986], [-4.582, 3.422, -13.854], [-6.923, 3.625, -13.822], [-0.864, 5.648, -13.798], [-2.845, 1.626, -13.696], [-0.444, 1.464, -13.643], [-4.718, 7.668, -13.508], [-2.961, 4.134, -12.436], [-4.772, 10.145, -12.267], [-0.317, 5.212, -11.355], [-4.135, 6.196, -11.287], [-3.856, 1.995, -11.264], [-0.025, 2.371, -11.066], [-2.157, 5.982, -9.752], [-2.008, 2.002, -9.667], [-6.0, 6.07, -9.66], [-6.011, 3.925, -8.59], [-1.954, 8.045, -8.57], [2.02, 7.905, -8.56], [2.032, 4.13, -8.459], [-2.069, 4.017, -8.321], [0.025, 7.988, -7.156], [0.004, 0.003, -7.156], [-3.95, 8.001, -7.12], [0.066, 4.012, -7.029], [-4.145, 4.019, -7.028], [-0.015, 9.986, -5.653], [-4.008, 6.022, -5.631], [-3.988, 10.012, -5.662], [0.002, 1.984, -5.65], [0.009, 6.023, -5.635], [2.001, 6.004, -4.245], [-2.001, 2.001, -4.245], [-2.001, 6.004, -4.245], [-2.001, 10.006, -4.245], [-6.004, 6.004, -4.245], [2.001, 8.005, -2.83], [-2.001, 4.002, -2.83], [-2.001, 8.005, -2.83], [-6.004, 4.002, -2.83], [-6.004, 8.005, -2.83], [-4.002, 8.005, -1.415], [0.0, 0.0, -1.415], [0.0, 4.002, -1.415], [0.0, 8.005, -1.415], [-4.002, 4.002, -1.415], [-4.002, 10.006, 0.0], [0.0, 2.001, 0.0], [0.0, 6.004, 0.0], [0.0, 10.006, 0.0], [-4.002, 6.004, 0.0], [-2.001, 6.004, 1.415], [-2.001, 10.006, 1.415], [-6.004, 6.004, 1.415], [2.001, 6.004, 1.415], [-2.001, 2.001, 1.415], [-2.001, 8.005, 2.83], [-6.004, 4.002, 2.83], [-6.004, 8.005, 2.83], [2.001, 8.005, 2.83], [-2.001, 4.002, 2.83], [0.0, 4.002, 4.245], [0.0, 8.005, 4.245], [-4.002, 4.002, 4.245], [-4.002, 8.005, 4.245], [4.002, 8.005, 4.245], [0.06, 6.004, 5.664], [-0.014, 10.029, 5.658], [-4.023, 5.967, 5.634], [-4.03, 10.03, 5.684], [0.002, 1.99, 5.7], [-1.982, 5.992, 6.974], [-2.028, 10.026, 7.086], [-2.036, 2.054, 7.089], [-5.985, 5.869, 7.136], [2.019, 6.004, 7.181], [-2.112, 7.964, 8.327], [-5.866, 7.881, 8.474], [-5.951, 3.868, 8.592], [-1.99, 4.148, 8.515], [1.928, 8.179, 8.592], [0.109, 3.845, 9.7], [-0.228, 7.571, 9.64], [-1.087, 5.418, 10.904], [-3.069, 11.449, 11.024], [0.908, 9.248, 11.01], [-5.135, 7.467, 11.038], [-2.778, 7.195, 11.006], [-4.68, 3.104, 11.054], [-0.724, 1.092, 11.22], [1.263, 5.204, 11.329], [-2.197, 3.358, 11.741], [-4.105, 9.433, 11.8], [-6.112, 5.419, 11.858], [-0.208, 7.366, 11.947], [0.231, 3.123, 12.053], [-1.718, 9.159, 12.122], [-3.683, 5.159, 12.092], [2.309, 7.133, 12.231], [-3.687, 7.656, 13.487], [-1.678, 1.666, 13.506], [-5.651, 3.658, 13.5], [0.3, 5.631, 13.536], [-6.021, 7.811, 13.645], [0.001, 9.828, 13.662], [-3.974, 11.823, 13.7], [-2.046, 5.824, 13.705], [-2.643, 9.607, 14.396], [-4.636, 5.611, 14.403], [1.371, 7.595, 14.469], [-0.653, 3.595, 14.444], [-7.1, 5.84, 14.664], [-5.112, 9.807, 14.702], [-3.108, 3.83, 14.69], [-1.107, 7.828, 14.67], [-3.099, 11.326, 16.034], [-5.102, 7.312, 16.042], [0.897, 9.324, 16.038], [-1.109, 5.325, 16.052], [-0.759, 1.165, 16.282], [1.236, 5.16, 16.3], [-4.763, 3.165, 16.288], [-2.763, 7.167, 16.286], [-6.151, 5.385, 16.975], [-4.15, 9.387, 16.981], [-2.155, 3.384, 16.986], [-0.148, 7.387, 16.981], [2.329, 7.17, 17.246], [0.323, 3.161, 17.25], [-1.671, 9.167, 17.252], [-3.673, 5.167, 17.257], [-5.688, 3.678, 18.59], [-3.686, 7.671, 18.594], [-1.689, 1.668, 18.595], [0.312, 5.678, 18.596], [-4.031, 11.831, 18.862], [-6.03, 7.828, 18.865], [-0.025, 9.825, 18.88], [-2.023, 5.824, 18.885], [-2.638, 9.592, 19.548], [-4.631, 5.594, 19.574], [1.368, 7.601, 19.59], [-0.645, 3.603, 19.563], [-7.119, 5.83, 19.804], [-5.119, 9.825, 19.789], [-3.099, 3.822, 19.794], [-1.104, 7.821, 19.82], [-3.107, 11.308, 21.118], [-5.101, 7.352, 21.15], [0.899, 9.347, 21.174], [-1.084, 5.304, 21.186], [-0.764, 1.17, 21.445], [1.246, 5.175, 21.463], [-4.758, 3.154, 21.413], [-2.741, 7.174, 21.429]]}, "structure_relaxed_in_r2scan": {"lattice_angstrom": [[4.002, 8.005, 0.0], [-8.005, 4.002, 0.0], [-2.255, -1.782, 38.516]], "species": ["Si", "Si", "Si", "Si", "Rh", "Rh", "Rh", "Rh", "Rh", "Rh", "Rh", "Rh", "Si", "Si", "Si", "Si", "Be", "Si", "Si", "Rh", "Rh", "Rh", "Si", "Rh", "Rh", "Te", "Te", "Te", "Te", "Te", "Be", "Be", "Be", "Te", "Te", "Te", "Te", "Te", "Be", "Be", "Be", "Be", "Be", "Te", "Te", "Te", "Te", "Te", "Be", "Be", "Be", "Be", "Be", "Te", "Te", "Te", "Te", "Te", "Be", "Be", "Be", "Be", "Be", "Te", "Te", "Te", "Te", "Te", "Be", "Be", "Be", "Be", "Be", "Te", "Te", "Te", "Te", "Te", "Be", "Be", "Be", "Be", "Be", "Te", "Te", "Te", "Te", "Te", "Be", "Be", "Be", "Be", "Be", "Te", "Te", "Te", "Te", "Te", "Be", "Be", "Rh", "Rh", "Rh", "Rh", "Si", "Si", "Si", "Si", "Si", "Si", "Si", "Si", "Rh", "Rh", "Rh", "Rh", "Rh", "Rh", "Rh", "Rh", "Si", "Si", "Si", "Si", "Si", "Si", "Si", "Si", "Rh", "Rh", "Rh", "Rh", "Rh", "Rh", "Rh", "Rh", "Si", "Si", "Si", "Si", "Si", "Si", "Si", "Si", "Rh", "Rh", "Rh", "Rh", "Rh", "Rh", "Rh", "Rh", "Si", "Si", "Si", "Si", "Si", "Si", "Si", "Si", "Rh", "Rh", "Rh", "Rh", "Rh", "Rh", "Rh", "Rh", "Si", "Si", "Si", "Si"], "cartesian_positions_angstrom": [[-3.935, 7.184, -16.477], [-1.944, 1.191, -16.302], [-5.955, 3.226, -16.377], [0.085, 5.216, -16.271], [-7.511, 4.96, -16.235], [-1.484, 6.955, -16.248], [-3.478, 2.976, -16.206], [-5.449, 8.927, -16.153], [-3.546, 5.477, -14.932], [-1.445, 9.415, -14.9], [0.567, 3.377, -14.851], [2.518, 7.421, -14.766], [-3.757, 9.567, -14.638], [-1.781, 3.564, -14.479], [0.2, 7.566, -14.441], [-5.84, 5.677, -14.413], [1.492, 5.38, -14.021], [-2.4, 7.394, -13.958], [-4.558, 3.42, -13.934], [-6.885, 3.643, -13.783], [-0.872, 5.63, -13.777], [-2.866, 1.623, -13.755], [-0.463, 1.455, -13.651], [-4.702, 7.648, -13.508], [-3.027, 4.106, -12.464], [-4.8, 10.127, -12.238], [-0.247, 5.291, -11.333], [-4.153, 6.152, -11.286], [-3.813, 1.952, -11.252], [-0.045, 2.361, -11.07], [-2.124, 5.964, -9.794], [-2.004, 1.986, -9.681], [-6.04, 6.066, -9.707], [-6.01, 3.951, -8.569], [-1.952, 8.029, -8.561], [2.037, 7.907, -8.504], [2.034, 4.095, -8.451], [-2.07, 4.01, -8.337], [0.02, 7.987, -7.134], [0.009, -0.0, -7.12], [-3.946, 8.001, -7.109], [0.042, 4.016, -7.04], [-4.12, 4.018, -7.033], [-0.015, 9.99, -5.656], [-4.009, 6.019, -5.636], [-3.98, 10.006, -5.662], [0.006, 1.992, -5.653], [0.008, 6.018, -5.64], [2.001, 6.004, -4.245], [-2.001, 2.001, -4.245], [-2.001, 6.004, -4.245], [-2.001, 10.006, -4.245], [-6.004, 6.004, -4.245], [2.001, 8.005, -2.83], [-2.001, 4.002, -2.83], [-2.001, 8.005, -2.83], [-6.004, 4.002, -2.83], [-6.004, 8.005, -2.83], [-4.002, 8.005, -1.415], [0.0, 0.0, -1.415], [0.0, 4.002, -1.415], [0.0, 8.005, -1.415], [-4.002, 4.002, -1.415], [-4.002, 10.006, 0.0], [0.0, 2.001, 0.0], [0.0, 6.004, 0.0], [0.0, 10.006, 0.0], [-4.002, 6.004, 0.0], [-2.001, 6.004, 1.415], [-2.001, 10.006, 1.415], [-6.004, 6.004, 1.415], [2.001, 6.004, 1.415], [-2.001, 2.001, 1.415], [-2.001, 8.005, 2.83], [-6.004, 4.002, 2.83], [-6.004, 8.005, 2.83], [2.001, 8.005, 2.83], [-2.001, 4.002, 2.83], [0.0, 4.002, 4.245], [0.0, 8.005, 4.245], [-4.002, 4.002, 4.245], [-4.002, 8.005, 4.245], [4.002, 8.005, 4.245], [0.051, 6.013, 5.666], [-0.021, 10.03, 5.67], [-4.012, 5.968, 5.636], [-4.015, 10.034, 5.694], [0.008, 1.99, 5.715], [-1.982, 5.98, 6.973], [-2.024, 10.012, 7.102], [-2.039, 2.053, 7.078], [-5.963, 5.876, 7.122], [2.022, 6.006, 7.153], [-2.08, 7.938, 8.354], [-5.839, 7.908, 8.47], [-5.898, 3.877, 8.614], [-1.955, 4.128, 8.489], [1.948, 8.184, 8.596], [0.129, 3.92, 9.663], [-0.169, 7.543, 9.651], [-1.091, 5.424, 10.919], [-3.063, 11.473, 11.037], [0.905, 9.261, 11.046], [-5.151, 7.491, 11.04], [-2.777, 7.207, 10.948], [-4.69, 3.114, 11.026], [-0.737, 1.092, 11.204], [1.251, 5.209, 11.314], [-2.199, 3.389, 11.709], [-4.112, 9.456, 11.824], [-6.118, 5.445, 11.92], [-0.237, 7.387, 11.971], [0.225, 3.132, 12.046], [-1.749, 9.177, 12.113], [-3.699, 5.174, 12.082], [2.294, 7.142, 12.223], [-3.686, 7.64, 13.468], [-1.664, 1.64, 13.494], [-5.631, 3.637, 13.507], [0.312, 5.611, 13.54], [-6.019, 7.806, 13.654], [0.007, 9.821, 13.643], [-3.967, 11.813, 13.695], [-2.043, 5.811, 13.682], [-2.635, 9.596, 14.409], [-4.625, 5.606, 14.416], [1.373, 7.589, 14.47], [-0.652, 3.574, 14.444], [-7.086, 5.825, 14.651], [-5.085, 9.799, 14.686], [-3.098, 3.821, 14.679], [-1.098, 7.818, 14.636], [-3.127, 11.349, 16.048], [-5.132, 7.332, 16.053], [0.866, 9.346, 16.039], [-1.136, 5.343, 16.044], [-0.789, 1.163, 16.256], [1.207, 5.155, 16.269], [-4.792, 3.158, 16.265], [-2.793, 7.163, 16.259], [-6.176, 5.398, 16.992], [-4.167, 9.397, 16.994], [-2.176, 3.391, 17.001], [-0.169, 7.393, 16.984], [2.278, 7.162, 17.204], [0.275, 3.159, 17.222], [-1.717, 9.154, 17.217], [-3.714, 5.162, 17.23], [-5.684, 3.646, 18.585], [-3.683, 7.644, 18.603], [-1.687, 1.632, 18.6], [0.311, 5.652, 18.6], [-4.03, 11.826, 18.799], [-6.03, 7.832, 18.817], [-0.024, 9.821, 18.826], [-2.023, 5.824, 18.846], [-2.63, 9.579, 19.537], [-4.637, 5.579, 19.563], [1.369, 7.586, 19.583], [-0.648, 3.584, 19.56], [-7.104, 5.824, 19.759], [-5.099, 9.827, 19.763], [-3.086, 3.816, 19.757], [-1.082, 7.818, 19.798], [-3.136, 11.321, 21.1], [-5.143, 7.356, 21.134], [0.856, 9.351, 21.156], [-1.111, 5.314, 21.169], [-0.796, 1.164, 21.398], [1.211, 5.171, 21.43], [-4.784, 3.171, 21.363], [-2.772, 7.164, 21.379]]}}], "notes_on_the_results": {"notes": ["in cells 2 and 4 the two interfaces together are rich in the semiconductor's anions, as the search could choose among a face's endings and add atoms; a real contact with fewer to draw on could have another barrier", "the chemical potentials given are in the middle of the range that the two crystals allow; the search could add or remove atoms at those, as if from a reservoir, and the interface energy includes what that gained; had the two crystals been their only source, with pure elements left over, the same cells would give about 1.9 J/m², or less if those elements reacted in turn", "at hole barriers under 0.00 eV the Fermi level is inside r²SCAN's own valence band, whose holes may hold the barrier up", "in 1 of its 4 cells the two crystals have mixed, so the interface isn't abrupt: the barrier there is that of the mixed layer found, and not of the contact's own crystal and face, and the interface energy includes the heat of that reaction, as far as this thin cell and short search let it go"]}, "run_times": ["structure search with the learned potential PET-MAD, 4 runs (172 to 199 atoms): 1,034 to 1,168 s each on 16 vCPUs (AMD EPYC).", "r²SCAN relaxation in our DFT code, 4 runs (172 to 199 atoms): 181 to 518 s each on 16 vCPUs (AMD EPYC, Intel Xeon).", "r²SCAN single point in our DFT code (199 atoms): 872 s on 16 vCPUs (AMD EPYC).", "r²SCAN single point in our DFT code, 3 runs (172 to 190 atoms): 163 to 280 s each on 16 vCPUs (AMD EPYC)."]}